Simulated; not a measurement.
{"formula": "Sc2ZrRh5B2", "space_group": "P4/mbm", "property": "Bader charges", "method": {"name": "r²SCAN, with Bader's analysis of the density", "program": "our DFT code", "known_error": "In our tests on over 100 crystals, our DFT code's and VASP's mean charges of an element differed by 0.01 e in the median, and by about 0.3 e at most, in perchlorates, where our DFT code's match a calculation with all the electrons."}, "notes": ["Sites are numbered by element in the order of the structure's list, and are given only where an element's atoms differ by 0.05 e or more.", "A Bader charge is not an oxidation state: in a salt it's usually smaller, and in an alloy it also counts how the atoms share the space.", "Our own script averages the atoms' charges, and gives any maximum of the density on a bond between two like atoms of a non-metal or metalloid to those atoms.", "Electrons between the atoms, as in an electride, count as an atom's unless the density has a maximum there."], "values": {"mean_charges_e": {"Sc": 1.67, "Zr": 1.6, "Rh": -0.93, "B": -0.14}, "charges_of_unlike_sites_e": {"Rh1": -0.6, "Rh2": -1.01}, "mean_basin_volumes_Å3": {"Sc": 10.1, "Zr": 12.6, "Rh": 18.4, "B": 8.0}}, "structure": {"cell": {"a": 9.406, "c": 3.176}, "sites": [["Sc", "4g", 0.1735, 0.6735, 0], ["Zr", "2a", 0, 0, 0], ["Rh", "2c", 0, 0.5, 0.5], ["Rh", "8j", 0.072, 0.2233, 0.5], ["B", "4g", 0.3789, 0.8789, 0]], "relaxed_in": "r²SCAN", "starting_structure": "a calculated one from the Alexandria database"}, "ground_state": {"method": "r²SCAN", "program": "our DFT code", "energy_above_hull_meV_per_atom": 39, "magnetic_order": "none"}, "run_times": {"this_property": ["Our DFT code, r²SCAN single point with Bader charges (20 atoms, 324 k-points): 27 s on 16 vCPUs (Intel Xeon)."]}}